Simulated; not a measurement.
{"formula": "TiO2", "space_group": "I4_1/amd", "property": "point defect", "of": {"defect": "F on O's site"}, "method": {"name": "r²SCAN supercell at one k-point, searched from several starting structures in PBEsol, corrected for its size, and set against HSE06's band edges, with the energies of the states that are stable or nearly so from a larger supercell of 144 atoms", "program": "VASP 6.6.1, with our DFT code for the band edges and the permittivity, and pydefect 0.10.1 for the correction", "known_error": "Twenty donors' levels were 0.15 eV from measured ones on average, but the seven deeper than 0.1 eV were 0.4 off and the worst 1.4; formation energies were 0.5 eV off for Schottky and Frenkel pairs, nearly all in halides, and a like calculation of neutral oxygen vacancies was 0.8 eV off; those tests had no larger supercell."}, "notes": ["Charges from +1 to −1 were calculated, in a supercell of 72 atoms whose images lie 9.6 Å apart. There, at one mean-value k-point, away from Γ, VASP relaxed eight defect structures with PBEsol, and then, with r²SCAN, the best at each charge that the defect held. A relaxation stops, often at its first step in the second functional, once it is predicted to gain under 4 meV more in the first or 8 meV in the second, and that gain is counted. One that runs out of steps may have up to 50 meV left. The size correction (after Kumagai and Oba) uses a static permittivity of 27 to 57 by axis.", "The remaining notes are on the crystal's structure and ground state.", "The gap in r²SCAN is typically 20 to 30% too narrow, by our tests."], "structure": {"origin_choice": 2, "cell": {"a": 3.778, "c": 9.583}, "sites": [["Ti", "4a", 0, 0.75, 0.125], ["O", "8e", 0, 0.25, 0.0823]], "relaxed_in": "r²SCAN", "starting_structure": "a measured one from the Crystallography Open Database"}, "values": {"host_band_gap_eV": 3.64, "stable_charges": [1, 0], "transition_levels": [{"charges": "+1/0", "above_valence_band_eV": 3.63, "below_conduction_band_eV": 0.0, "kind": "shallow donor"}], "formation_energy_with_fermi_level_at_valence_band_top_eV": {"+1": -3.47, "0": 0.17}, "formation_energy_with_fermi_level_in_mid_gap_eV": -1.65, "growth_for_these_energies": {"favours_the_defect": "most", "chemical_potentials_from_elements_at_0_K_eV": {"F": -4.35, "O": -4.0}, "in_equilibrium_with": ["solid Ti₃O₅F (structure by analogy)"]}}, "ground_state": {"method": "r²SCAN", "program": "our DFT code", "energy_above_hull_meV_per_atom": 0, "magnetic_order": "none"}, "notes_on_the_results": {"notes": ["Aligned by the mean electrostatic potential, HSE06's valence-band top lies 0.63 eV below r²SCAN's, and its conduction-band bottom 0.49 eV above r²SCAN's, whose gap is 2.51 eV with the supercell's settings. Unless it is said below, a deep level stays put while those edges move, so its depth changes by that edge's shift.", "With r²SCAN, VASP also relaxed the states that are stable or nearly so in a larger supercell, of 144 atoms whose images lie 12.2 Å apart, and corrected them likewise. That changed their energies by +0.04 eV at +1. The results include those changes, while the structures and any other state's energy are the first cell's. Counting from the valence-band top, the first cell alone gave (+1/0) shallow, under 0.01 eV from the conduction-band bottom by a hydrogen-like model.", "The level (+1/0) is shallow: no deeper state of its electron was found by a search that began in PBEsol, and a hydrogen-like model with a calculated band mass of 0.63 free-electron masses binds it by under 0.01 eV.", "At a charge of +1, it has 3 Ti at 2.06 to 2.19 Å and 2 O at 2.46 Å, where O had 3 Ti at 1.93 to 1.99 Å and 2 O at 2.46 Å.", "F₂ and O₂ are taken as no richer than at 1000 K and 1 bar, and all else is at 0 K. With the Fermi level less than 3.47 eV above the valence-band top its energy is below zero, so it would form until it had pushed the Fermi level back.", "A DX centre isn't ruled out, since the search has missed that deep state of charge −1 in other such donors. Only the nearest neighbours are listed, so longer bonds may be left out. In such a compound of Ti, HSE06's gap may be too wide as well as too narrow, and the levels' depths err with it. The edges' error also passes into the formation energies of charged states, and of those with a shallow or localised carrier."]}, "run_times": {"this_property": ["Our DFT code, r²SCAN single point (6 atoms, 147 k-points): 3 s on 4 vCPUs (AMD EPYC).", "Our DFT code, HSE06 single point with band energies (6 atoms, 147 k-points, bands at 5 k-points): 23 s on 16 vCPUs (AMD EPYC).", "Our DFT code, r²SCAN single point with band energies (6 atoms, 243 k-points, bands at 4 k-points): 7 s on 4 vCPUs (AMD EPYC).", "Our DFT code, r²SCAN DFPT Γ-point phonons, permittivity and Born charges with their ground state (6 atoms, 200 k-points, further k-points of its own for the field's response): 23 s on 4 vCPUs (Intel Xeon).", "pydefect, finite-size charge corrections, 9 runs: 2 to 3 s each on 4 vCPUs (AMD EPYC), summing to 19 s.", "Its runs, timed or not, include those on the perfect crystal, and any on an element, but not those behind its hull of competing phases."]}}